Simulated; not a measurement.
{"formula": "Mg2Ti3VS8", "space_group": "Cm", "property": "electric field gradients and quadrupole couplings", "method": {"name": "r²SCAN", "program": "dft", "known_error": "In our tests on 74 crystals, none a known magnet or with a U, 83 quadrupole couplings lay typically 10% from the measured ones, but small ones can be far off, and in four salts with nearly degenerate d orbitals Fe's Mössbauer splittings were mostly 1.6 to 3 times too large."}, "notes": ["The gradients are for atoms at rest. Vzz is the tensor's principal value of largest size. A coupling is the size of eQVzz/h, for the isotope's tabulated quadrupole moment Q (Stone, IAEA, INDC(NDS)-0833, 2021). A site's number counts its element's sites in the structure's order.", "The gradients are those of the magnetic state, whose order, uneven filling of the orbitals or slight distortion can give a site a gradient or an asymmetry that the structure's symmetry forbids. Where it makes a site's atoms differ, the largest is given. An NQR line leaves out the hyperfine field of that order, which would split it.", "The remaining notes are on the crystal's structure and ground state.", "Without a U, r²SCAN can turn an insulating sulfide or selenide with moments into a metal, as r²SCAN did GaV₄S₈ in our tests, though most such metals had no gap in HSE06 either.", "r²SCAN can give a metal moments that are too large, or that the real one lacks, and can choose the wrong order."], "caution": "Some of these results are doubtful; see the notes after them.", "structure": {"cell": {"a": 12.583, "b": 7.287, "c": 7.328, "beta": 125.25}, "sites": [["Mg", "2a", 0, 0, 0], ["Mg", "2a", 0.2491, 0, 0.7451], ["Ti", "2a", 0.6102, 0, 0.3857], ["Ti", "4b", 0.3577, 0.2641, 0.36], ["V", "2a", 0.6198, 0, 0.8675], ["S", "2a", 0.3686, 0, 0.1481], ["S", "2a", 0.3763, 0, 0.5974], ["S", "2a", 0.8543, 0, 0.5979], ["S", "2a", 0.8608, 0, 0.1267], ["S", "4b", 0.1031, 0.261, 0.6096], ["S", "4b", 0.1216, 0.2791, 0.1304]], "relaxed_in": "r²SCAN", "starting_structure": "a calculated one from the Materials Project"}, "values": {"sites": {"Mg1": {"Vzz_1e21_V_per_m2": -0.58, "asymmetry": 0.71, "isotope": "25Mg", "quadrupole_coupling_size_MHz": 2.77, "highest_NQR_line_MHz": 0.77}, "Mg2": {"Vzz_1e21_V_per_m2": -0.68, "asymmetry": 0.48, "isotope": "25Mg", "quadrupole_coupling_size_MHz": 3.26, "highest_NQR_line_MHz": 0.94}, "Ti1": {"Vzz_1e21_V_per_m2": 2.65, "asymmetry": 0.56, "isotope": "49Ti", "quadrupole_coupling_size_MHz": 15.8, "highest_NQR_line_MHz": 3.28}, "Ti2": {"Vzz_1e21_V_per_m2": 2.33, "asymmetry": 0.29, "isotope": "49Ti", "quadrupole_coupling_size_MHz": 13.9, "highest_NQR_line_MHz": 2.96}, "V": {"Vzz_1e21_V_per_m2": -0.47, "asymmetry": 0.73, "Vzz_axis": "at 34° to its shortest bond (to S)", "isotope": "51V", "quadrupole_coupling_size_MHz": 0.591, "highest_NQR_line_MHz": 0.119}, "S1": {"Vzz_1e21_V_per_m2": -0.9, "asymmetry": 0.12, "isotope": "33S", "quadrupole_coupling_size_MHz": 1.5, "highest_NQR_line_MHz": 0.754}, "S2": {"Vzz_1e21_V_per_m2": -0.14, "asymmetry": 0.61, "isotope": "33S", "quadrupole_coupling_size_MHz": 0.232, "highest_NQR_line_MHz": 0.123}, "S3": {"Vzz_1e21_V_per_m2": -0.66, "asymmetry": 0.34, "isotope": "33S", "quadrupole_coupling_size_MHz": 1.11, "highest_NQR_line_MHz": 0.564}, "S4": {"Vzz_1e21_V_per_m2": -0.75, "asymmetry": 0.04, "isotope": "33S", "quadrupole_coupling_size_MHz": 1.26, "highest_NQR_line_MHz": 0.632}, "S5": {"Vzz_1e21_V_per_m2": -0.52, "asymmetry": 0.61, "isotope": "33S", "quadrupole_coupling_size_MHz": 0.873, "highest_NQR_line_MHz": 0.462}, "S6": {"Vzz_1e21_V_per_m2": 0.46, "asymmetry": 0.43, "isotope": "33S", "quadrupole_coupling_size_MHz": 0.774, "highest_NQR_line_MHz": 0.399}}}, "ground_state": {"method": "r²SCAN", "program": "dft", "energy_above_hull_meV_per_atom": 57, "magnetic_order": "ferromagnetic"}, "notes_on_the_results": {"notes": ["At V, a coarser mesh of k-points changes the gradient by 6%.", "By Löwdin's projections, V's d orbitals hold 3.70 electrons, and dxy + dx²−y² − (dxz + dyz)/2 − dz² is −0.04, with z along the axis of Vzz. These counts move charge from anions to cations, so they compare only between sites with like neighbours, and to about 0.03 electron. A positive imbalance makes Vzz more positive, but uneven p orbitals, which aren't counted, often outweigh it.", "At Mg1, Mg2, Ti1, Ti2, S1, S2, S3, S4, S5 and S6, a coarser mesh of k-points may change the gradient by up to a quarter, or by 0.04 × 10²¹ V/m² where it is small.", "The remaining notes are on the crystal's structure and ground state.", "The crystal's relaxation began in space group R-3m with 14 atoms in the primitive cell, and didn't keep that symmetry."]}, "run_times": {"this_property": ["r²SCAN single point with electric field gradients, 2 runs (28 atoms, spin-polarised): 2.3 min (96 k-points) and 2.9 min (192 k-points) on 16 vCPUs (Intel Xeon).", "r²SCAN single point (28 atoms, 192 k-points, spin-polarised): 6.4 min on 16 vCPUs (Intel Xeon).", "Together these used 3.1 vCPU-hours."]}}